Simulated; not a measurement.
{"formula": "SrP2S6", "space_group": "C2/c", "property": "spin–orbit splittings at the band edges", "method": {"name": "r²SCAN with spin–orbit coupling", "program": "dft", "known_error": "In our tests on 11 semiconductors with no atom heavier than tellurium, r²SCAN's split-off energies were typically 5% under the measured ones (in Carrier and Wei, arXiv:cond-mat/0403409), while its gaps are usually too narrow, and its spin splittings have had only one test against measurement (Sakano et al., arXiv:1205.3005)."}, "notes": ["The bands, and so the gap, were made self-consistent with spin–orbit coupling, with no atom moved.", "The crystal has an inversion, which with time reversal keeps every level twofold, so no band's spins are split.", "Coordinates of k are in the reciprocal axes of the conventional cell.", "The remaining notes are on the crystal's structure and ground state.", "The gap in r²SCAN+rVV10 is typically 20 to 30% too narrow, by our tests."], "structure": {"cell": {"a": 12.038, "b": 13.011, "c": 5.684, "beta": 98.77}, "sites": [["Sr", "4e", 0, 0.1294, 0.25], ["P", "8f", 0.2073, 0.4231, 0.2268], ["S", "8f", 0.1234, 0.0848, 0.7458], ["S", "8f", 0.1276, 0.3043, 0.0727], ["S", "8f", 0.1492, 0.4353, 0.5586]], "relaxed_in": "r²SCAN+rVV10", "starting_structure": "a calculated one from the Alexandria database"}, "values": {"r²SCAN_gap_without_the_coupling_eV": 2.35, "r²SCAN_gap_with_the_coupling_eV": 2.35, "valence_top_at": "Γ", "conduction_bottom_at": "near k = (0.33, 0, −0.44)", "valence_spin_splitting_meV": 0, "valence_spin_splitting_coefficient_α_eV_Å": 0, "conduction_spin_splitting_meV": 0, "conduction_spin_splitting_coefficient_α_eV_Å": 0}, "ground_state": {"method": "r²SCAN+rVV10", "program": "dft", "energy_above_hull_meV_per_atom": 95, "magnetic_order": "none"}, "notes_on_the_results": {"notes": ["Without the coupling, neither edge is a threefold level that lies clear of the other bands, so no split-off energy is given."]}, "run_times": {"this_property": ["r²SCAN single point (18 atoms, 24 k-points): 10 s on 4 vCPUs (AMD EPYC).", "r²SCAN single point (18 atoms, 90 k-points): 7 s on 16 vCPUs (AMD EPYC).", "r²SCAN single point with band energies, 2 runs (18 atoms, 24 k-points): 8 s (bands at 27 k-points) and 12 s (bands at 45 k-points) on 16 vCPUs (AMD EPYC).", "r²SCAN+SOC single point with band energies (18 atoms, 24 k-points, with a search for the band edges over many further k-points): 14 s on 16 vCPUs (AMD EPYC).", "Together these used 12 vCPU-minutes."]}}